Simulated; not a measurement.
{"formula": "Rb3TbY2S6", "space_group": "C2/m", "property": "orbital make-up of the electronic states", "method": {"name": "r²SCAN+rVV10, with Löwdin's projections of the states", "program": "our DFT code", "known_error": "In our tests on 61 crystals, our DFT code and VASP agreed within 0.05 eV on a centre and 1 point on a share nine times in ten, but another choice of orbitals often changes a share by 10 to 60% of itself, and typically moves a centre by 0.1 eV, or by 0.3 for an early metal's d and 0.7 for a metal's p."}, "notes": ["Our DFT code projects the states on free atoms' orbitals, made orthogonal by Löwdin's method, and our own script averages over energy, so counts and shares are approximate.", "A shell's centre is the mean energy of the middle 80% of its filled states, over all its element's atoms, and its marks are the means around their 10% and 90% points. Its count includes its share of the bonds, so a formally empty shell has one too.", "Energies are from the valence-band top, and states are counted down to −17 eV. A shell may have gaps between its marks, so its centre is a mean and needn't be a level. Weight in a distant band can pull a mark far out, and the centre too.", "The shares of the highest filled and the lowest empty state are means over any states that are degenerate with them. Those within 0.3 eV can differ, since a flatter band nearby can outweigh that state.", "The rest of the states lies in shells that aren't named, such as most elements' outer s, or in no orbital, as between the atoms. Most metals' empty p shells aren't projected on, so their neighbours' counts and shares take in part of that weight.", "The d shells of Tb and Y are wide enough to take in part of the neighbours' states, so their weight in the filled states can be too high.", "These states are calculated without spin–orbit coupling, which would split Rb 4p.", "The remaining notes are on the crystal's structure and ground state.", "Tb is calculated as trivalent, with its 4f electrons held in the core, so their moment and levels are left out. Its PAW file is pslibrary's, regenerated with an added f projector that was set by agreement with VASP.", "The gap in r²SCAN+rVV10 is usually too narrow, but the 4f levels that are left out, above all Pr's and Tb's, can really lie inside a wide gap, and make the real one narrower still."], "structure": {"cell": {"a": 7.015, "b": 12.151, "c": 7.961, "beta": 107.09}, "sites": [["Rb", "2a", 0, 0, 0], ["Rb", "4g", 0, 0.3334, 0], ["Tb", "2d", 0, 0.5, 0.5], ["Y", "4h", 0, 0.1666, 0.5], ["S", "4i", 0.2307, 0, 0.6943], ["S", "8j", 0.2317, 0.333, 0.6942]], "relaxed_in": "r²SCAN+rVV10", "starting_structure": "a calculated one from the Alexandria database"}, "values": {"filled_shells": {"Rb 4p": {"electrons_per_atom": 6.0, "centre_eV": -10.1, "lower_mark_eV": -10.8, "upper_mark_eV": -9.8}, "Tb 5d": {"electrons_per_atom": 1.8, "centre_eV": null, "lower_mark_eV": null, "upper_mark_eV": -1.1}, "Y 4d": {"electrons_per_atom": 1.7, "centre_eV": null, "lower_mark_eV": null, "upper_mark_eV": -1.1}, "S 3p": {"electrons_per_atom": 5.0, "centre_eV": -1.4, "lower_mark_eV": -2.4, "upper_mark_eV": -0.5}}, "shares_within_0.3_eV_of_the_valence_band_top_percent": {"S 3p": 95, "Y 4d": 1, "Tb 5d": 1, "the rest": 3}, "shares_within_0.3_eV_of_the_conduction_band_bottom_percent": {"Y 4d": 47, "Tb 5d": 24, "S 3p": 8, "the rest": 22}, "shares_of_the_highest_filled_state_percent": {"S 3p": 99, "the rest": 1}, "shares_of_the_lowest_empty_state_percent": {"Y 4d": 47, "Tb 5d": 24, "S 3p": 6, "the rest": 23}}, "ground_state": {"method": "r²SCAN+rVV10", "program": "our DFT code", "energy_above_hull_meV_per_atom": 0, "magnetic_order_without_4f_moments": "none"}, "notes_on_the_results": {"notes": ["Part of Tb 5d lies far down, among the s bands, which pull its lower mark down to −11.1 eV, and can pull its centre too, which comes out at −2.81 eV, so neither is given as a value.", "Part of Y 4d lies far down, among the s bands, which pull its lower mark down to −11.1 eV, and can pull its centre too, which comes out at −2.74 eV, so neither is given as a value.", "The highest energy at which Rb 4p holds most of the states is −9.56 eV, and the next band begins 6.50 eV above that."]}, "run_times": {"this_property": ["Our DFT code, r²SCAN+rVV10 single point with density of states (12 atoms, 100 k-points, 800-point k-mesh for the density of states): 92 s on 16 vCPUs (Intel Xeon)."]}}